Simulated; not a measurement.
{"formula": "Gd4GaSbS9", "space_group": "Aea2", "property": "relaxed structure and ground state", "method": {"name": "PBE+D3", "program": "dft", "in_general": "The crystal is relaxed with density functional theory in a plane-wave PAW code, using PBE+D3, with spin. That is PBE, a GGA functional, with the D3(BJ) correction for dispersion forces. DFT starts from a learned potential's guess (PET-MAD or PET-OMat) where that lies near the starting structure, and from the starting structure too where the guess goes far. A few collinear magnetic orders are tried wherever a moment survives, and the relaxation keeps the starting symmetry unless such an order lowers it. All this is at 0 K, for perfectly ordered crystals, without zero-point energy, spin–orbit coupling or a Hubbard U."}, "structure": {"cell": {"a": 13.483, "b": 13.777, "c": 13.973}, "sites": [["Gd", "8b", 0.1018, 0.1724, 0], ["Gd", "8b", 0.1026, 0.11, 0.4469], ["Gd", "8b", 0.1818, 0.1661, 0.7168], ["Gd", "8b", 0.1845, 0.3908, 0.4896], ["Ga", "8b", 0.0917, 0.3953, 0.2266], ["Sb", "8b", 0.1136, 0.4187, 0.7571], ["S", "4a", 0, 0, 0.0063], ["S", "4a", 0, 0, 0.632], ["S", "8b", 0.0081, 0.197, 0.8217], ["S", "8b", 0.0665, 0.2525, 0.5756], ["S", "8b", 0.081, 0.0955, 0.2474], ["S", "8b", 0.1005, 0.4083, 0.9338], ["S", "8b", 0.1915, 0.3021, 0.1309], ["S", "8b", 0.198, 0.4897, 0.3152], ["S", "8b", 0.2442, 0.2344, 0.3832], ["S", "8b", 0.249, 0.0567, 0.0697]], "relaxed_in": "PBE+D3", "starting_structure": "a measured one from the Crystallography Open Database", "before_relaxation": {"space_group": "Aea2", "cell": {"a": 13.573, "b": 13.896, "c": 14.098}, "sites": [["Gd", "8b", 0.101, 0.172, 0], ["Gd", "8b", 0.1039, 0.1115, 0.4466], ["Gd", "8b", 0.1817, 0.1657, 0.7164], ["Gd", "8b", 0.1859, 0.3907, 0.4893], ["Ga", "8b", 0.0923, 0.3948, 0.2267], ["Sb", "8b", 0.1127, 0.4204, 0.7597], ["S", "4a", 0, 0, 0.0077], ["S", "4a", 0, 0, 0.6365], ["S", "8b", 0.0072, 0.1948, 0.8212], ["S", "8b", 0.0677, 0.253, 0.5746], ["S", "8b", 0.0815, 0.0936, 0.2481], ["S", "8b", 0.0994, 0.41, 0.9325], ["S", "8b", 0.19, 0.3021, 0.1313], ["S", "8b", 0.1973, 0.4885, 0.314], ["S", "8b", 0.2459, 0.2342, 0.3832], ["S", "8b", 0.249, 0.0572, 0.0691]]}}, "values": {"volume_Å3_per_atom": 21.63, "density_g_per_cm3": 5.68, "formation_energy_eV_per_atom": -1.663, "band_gap_eV": 1.66, "least_direct_gap_eV": 1.67, "magnetic_order": "ferrimagnetic", "net_spin_moment_μB_per_formula_unit": 0.0, "largest_atomic_spin_moment_μB": 6.88}, "measured": ["Measured at an unlisted temperature: a = 13.573 Å, b = 13.896 Å and c = 14.098 Å (Chen et al., Journal of the American Chemical Society, 2011; COD 4105841). The relaxed volume is 2.4% smaller. In the measured cell, the relaxed fractional coordinates put every atom within 0.07 Å of its measured place."], "notes_on_the_results": {"notes": ["Relaxed Gd₄GaSbS₉: space group Aea2, 60 atoms in the primitive cell, 21.63 Å³ per atom, 5.68 g/cm³", "Neighbours: Gd1 and Gd3 have 8 S (6 at 2.70 to 2.83 and 2 at 3.37 to 3.63 Å) [more S from 3.83 Å]. Gd2 has 8 S (6 at 2.71 to 2.81 and 2 at 3.30 to 3.51 Å) [1 more S at 3.65 Å]. Gd4 has 7 S at 2.69 to 3.01 Å [1 more S at 3.70 Å]. Ga has 4 S at 2.28 to 2.31 Å [GaS₄ tetrahedron, angles 105 to 112°]. Sb has 4 S (2 at 2.48, 1 at 2.63 and 1 at 2.84 Å) [SbS₄, all to one side, with angles of 78 to 159°]. S1 has 4 Gd (2 at 2.75 and 2 at 2.92 Å). S2 has 2 Ga at 2.31 Å (110° apart) and 4 Gd (2 at 3.30 and 2 at 3.56 Å). S3 has 1 Ga at 2.28 Å and 3 Gd (1 at 2.80, 1 at 2.81 and 1 at 3.51 Å). S4, S9 and S10 have 4 Gd at 2.69 to 2.78 Å. S5 has 2 Sb at 2.48 and 2.63 Å and 3 Gd (1 at 2.81, 1 at 3.37 and 1 at 3.63 Å). S6 has 1 Sb at 2.48 Å and 4 Gd (3 at 2.76 to 3.01 and 1 at 3.38 Å). S7 has 1 Ga at 2.29 Å and 3 Gd (1 at 2.80, 1 at 2.83 and 1 at 2.86 Å). S8 has 1 Ga at 2.30 Å, 2 Gd at 2.80 Å and 1 Sb at 2.84 Å. The shortest Gd–Sb distance is 3.64 Å, Gd–Ga 3.79 Å, Sb–Sb 3.80 Å, Ga–Ga 3.80 Å and Gd–Gd 3.96 Å.", "Formation energy: −1.663 eV per atom, from hcp Gd (space group P6_3/mmc, antiferromagnetic in PBE+D3, unlike the real metal), α-Ga (space group Cmce), rhombohedral Sb (space group R-3m) and orthorhombic S₈ (space group Fddd).", "Magnetism: undecided, since the lowest states are too close to rank with confidence. One has a net moment of 7.0 μB per formula unit, and the results here are for another, which is ferrimagnetic, with no net moment. Its opposed Gd moments are equal, as in an antiferromagnet, and it counts as ferrimagnetic only because no symmetry relates their sites. Spins are opposed in all of the Gd1–Gd4 pairs at 3.96 Å and in all of the Gd2–Gd3 pairs at 3.99 Å. The pairs that S bridges at over 140° are Gd–S–Gd at 5.23 to 6.71 Å (141 to 176°), 53% opposed. The moments within atomic spheres, whose radii are about 0.4 of each atom's shortest bond and so grow with it, are Gd1 6.88 and −6.88; Gd2 ±6.88; Gd3 ±6.88; Gd4 6.88 and −6.88 μB.", "No state is clearly lower than this one, of those found from 67 collinear starts. On the structure relaxed from parallel spins, rougher runs with fewer k-points give the states these energies in meV per Gd, by the share of pairs that are opposed: all of Gd1–Gd4 at 3.96 Å, all of Gd2–Gd3 at 3.99 Å, none of Gd1–Gd4 at 4.04 Å, none of Gd3–Gd4 at 5.23 Å, all at 5.27 Å and all of Gd1–Gd3 at 5.36 Å, −3.8; none of Gd1–Gd4 at 3.96 Å, all of Gd2–Gd3 at 3.99 Å, all of Gd1–Gd4 at 4.04 Å, all of Gd3–Gd4 at 5.23 Å, none at 5.27 Å and none of Gd1–Gd3 at 5.36 Å, −3.6; none of Gd1–Gd4 at 3.96 Å, all of Gd2–Gd3 at 3.99 Å, all of Gd1–Gd4 at 4.04 Å, all of Gd3–Gd4 at 5.23 Å, all at 5.27 Å and none of Gd1–Gd3 at 5.36 Å, −3.6; this order (all of Gd1–Gd4 at 3.96 Å, all of Gd2–Gd3 at 3.99 Å, half of Gd1–Gd4 at 4.04 Å, 3/4 of Gd3–Gd4 at 5.23 Å, 3/4 at 5.27 Å and 1/4 of Gd1–Gd3 at 5.36 Å), −3.4; parallel, 0. With the full k-points, and relaxed only where that promised a gain, this state lies 3.3 meV per Gd below parallel spins. Relaxing this order promised next to no gain, so its structure is the one to which the parallel start relaxed. The list leaves out further states, from −3.6 up.", "Band gap (PBE+D3): 1.66 eV, indirect, from a point near k = (0.33, 0, 0) to the zone-boundary point k = (0.5, 0.5, 0.5). Both edges belong to the spin of the positive moments. The least direct gap within one spin is 1.67 eV, at a point near k = (0.33, 0, 0). Here k is in the reciprocal axes of the conventional cell."]}, "run_times": {"this_calculation": ["The learned potential PET-OMat, first guess at the structure, which DFT may not use (60 atoms): 10 s on 4 vCPUs (Intel Xeon).", "PBE+D3 single point, 43 runs (spin-polarised): from 12 s (60 atoms, 4 k-points, light settings) to 2.0 min (60 atoms, 8 k-points) on 16 vCPUs, summing to 20 min.", "PBE+D3 single point, 29 runs (60 atoms, 4 k-points, spin-polarised, light settings): 28 to 42 s each on 4 vCPUs (AMD EPYC), summing to 16 min.", "PBE+D3 relaxation (60 atoms, 8 k-points, spin-polarised, 7 steps): 72 s on 16 vCPUs (AMD EPYC).", "PBE+D3 single point with band energies, 3 runs (60 atoms, 32 k-points, spin-polarised): from 6.7 min (bands at 64 k-points) to 8.6 min (bands at 52 k-points) on 16 vCPUs (Intel Xeon), summing to 24 min.", "s-dftd3, D3 dispersion energies at several volumes (60 atoms): 1 s on 4 vCPUs (Intel Xeon).", "Together these used 13 vCPU-hours."]}}